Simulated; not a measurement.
{"formula": "Lu6WO12", "space_group": "R-3", "property": "band gap", "method": {"name": "HSE06, without phonons or spin–orbit coupling, but for the values that name the coupling", "program": "dft"}, "notes": ["HSE06's band edges were sought on its k-mesh, at points where the ground state's bands lie at or near their edges, and where its own levels pointed to a narrower gap. So a place that symmetry doesn't fix is usually taken from those bands, and is only rough.", "The change that spin–orbit coupling makes to the gap is from HSE06 made self-consistent with it.", "Coordinates of k are in the reciprocal axes of the conventional cell."], "values": {"band_gap_eV": 4.34, "gap_type": "indirect", "valence_top_at": "near k = (0.4, −0.33, 0.23)", "conduction_bottom_at": "near k = (0, 0, 1)", "least_direct_gap_eV": 4.42, "least_direct_gap_at": "near k = (0.55, 0.3, 0.09)", "band_gap_with_spin_orbit_eV": 4.24, "least_direct_gap_with_spin_orbit_eV": 4.31}, "structure": {"cell": {"a": 9.601, "c": 9.118}, "sites": [["Lu", "18f", 0.0395, 0.2535, 0.6422], ["W", "3a", 0, 0, 0], ["O", "18f", 0.0301, 0.2209, 0.3981], ["O", "18f", 0.0338, 0.1836, 0.8852]], "relaxed_in": "r²SCAN", "starting_structure": "a calculated one from the Alexandria database"}, "ground_state": {"method": "r²SCAN", "program": "dft", "energy_above_hull_meV_per_atom": 0, "band_gap_eV": 3.05, "band_gap_with_spin_orbit_eV": 2.81, "magnetic_order": "none"}, "notes_on_the_results": {"on_the_method": {"known_error": "In our tests on 35 oxides of early transition metals to which it gave over 4 eV, HSE06's gap was always wider than the measured one, mostly an edge of absorption, by 1.0 eV on average."}}, "run_times": {"this_property": ["HSE06 single point with band energies, 2 runs (19 atoms, 3×3×3 k-mesh): 17 s (bands at 2 k-points) and 22 s (bands at 4 k-points) on 16 vCPUs (AMD EPYC).", "HSE06+SOC single point with band energies (19 atoms, 3×3×3 k-mesh, bands at 2 k-points): 2.0 min on 32 vCPUs (AMD EPYC).", "Together these used 73 vCPU-minutes."]}}